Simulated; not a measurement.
{"formula": "BaTi2O5", "space_group": "C2", "property": "Seebeck coefficient against doping and temperature", "of": {"carriers": "holes"}, "method": {"name": "Boltzmann equation at a constant relaxation time, on r²SCAN's bands with spin–orbit coupling", "program": "The DFT code and BoltzTraP2 26.3.1", "known_error": "In our only tests with gaps over 1 eV in r²SCAN, on three oxides and TiCoSb, whose gaps reach 2.2 eV, it fell short of all 14 measured coefficients, typically by a third. Our checks add no k-points between the lines that a note describes, so a value can occasionally be off by several times what they show, above all where many bands cross near an edge, as in a supercell."}, "notes": ["Each mass is that of one parabolic band with as many holes and the same conductivity or Seebeck coefficient.", "While one sign of carrier conducts, the coefficient depends on how the relaxation time changes with energy, and not on its length. The second set of values has scattering in proportion to the density of states, which in doped crystals missed measurements by more, nearly always falling short, and sometimes had the wrong sign.", "The highest power factor is sought among the dopings of 10¹⁷ to 10²¹ per cm³ that give the coefficient the carriers' own sign, and leave the Fermi level within 0.5 eV of the gap.", "Doping only moves the Fermi level in the static crystal's bands, which is crude at 10²¹ per cm³. Phonon drag and polarons are left out, and whether the crystal can be so doped or so heated isn't calculated.", "The remaining notes are on the crystal's structure and ground state.", "The gap in r²SCAN is typically 20 to 30% too narrow, by our tests."], "caution": "Some of these results are doubtful; see the notes after them.", "structure": {"cell": {"a": 16.902, "b": 3.926, "c": 9.475, "beta": 102.98}, "sites": [["Ba", "2a", 0, 0, 0], ["Ba", "4c", 0.1317, 0.9979, 0.4836], ["Ti", "4c", 0.0387, 0.4714, 0.7095], ["Ti", "4c", 0.1665, 0.5054, 0.1955], ["Ti", "4c", 0.2064, 0.5098, 0.8729], ["O", "2b", 0, 0.51, 0.5], ["O", "4c", 0.035, 0.0162, 0.7093], ["O", "4c", 0.0577, 0.5111, 0.2111], ["O", "4c", 0.1084, 0.5051, 0.9263], ["O", "4c", 0.1525, 0.5059, 0.6858], ["O", "4c", 0.1753, 0.0065, 0.1627], ["O", "4c", 0.2109, 0.5032, 0.3776], ["O", "4c", 0.2352, 0.0073, 0.8991]], "relaxed_in": "r²SCAN", "starting_structure": "a measured one from the Crystallography Open Database"}, "values": {"net_doping_per_cm3": [1e+18, 1e+19, 1e+20, 1e+21], "seebeck_coefficient_microvolt_per_K": {"300 K": [660, 461, 263, 73], "600 K": [712, 514, 315, 116], "900 K": [749, 550, 352, 158]}, "seebeck_coefficient_with_scattering_by_density_of_states_microvolt_per_K": {"300 K": [662, 464, 268, 105], "600 K": [734, 536, 338, 138], "900 K": [755, 556, 357, 150]}, "seebeck_coefficient_by_axis_microvolt_per_K": {"best conducting": {"300 K": [674, 476, 278, 83], "600 K": [723, 524, 325, 122], "900 K": [754, 556, 357, 160]}, "second": {"300 K": [608, 410, 208, -26], "600 K": [642, 444, 243, 34], "900 K": [691, 493, 295, 127]}, "third": {"300 K": [671, 473, 273, 39], "600 K": [786, 588, 393, 272], "900 K": [966, 768, 572, 392]}}, "conductivity_over_relaxation_time_1e18_per_ohm_m_s": {"300 K": [0.0073, 0.072, 0.71, 5.9], "600 K": [0.0062, 0.062, 0.61, 5.5], "900 K": [0.0056, 0.056, 0.56, 5.2]}, "conductivity_over_relaxation_time_by_axis_1e18_per_ohm_m_s": {"best conducting": {"300 K": [0.017, 0.17, 1.7, 16], "600 K": [0.016, 0.16, 1.6, 15], "900 K": [0.015, 0.15, 1.5, 14]}, "second": {"300 K": [0.0048, 0.047, 0.44, 1.6], "600 K": [0.0025, 0.024, 0.23, 1.1], "900 K": [0.0016, 0.016, 0.16, 1.0]}, "third": {"300 K": [2.3e-05, 0.00023, 0.0023, 0.019], "600 K": [2.3e-05, 0.00023, 0.0022, 0.023], "900 K": [4.2e-05, 0.00042, 0.0043, 0.058]}}, "fermi_level_below_the_valence_band_top_eV": {"300 K": [-0.15, -0.09, -0.03, 0.07], "600 K": [-0.34, -0.22, -0.09, 0.07], "900 K": [-0.54, -0.36, -0.17, 0.04]}, "conductivity_mass_in_electron_masses": {"300 K": [3.9, 3.9, 4.0, 4.8], "600 K": [4.6, 4.6, 4.6, 5.1], "900 K": [5.0, 5.0, 5.1, 5.4]}, "seebeck_mass_in_electron_masses": {"300 K": [3.6, 3.6, 3.5, 2.5], "600 K": [2.7, 2.7, 2.7, 2.2], "900 K": [2.4, 2.4, 2.4, 2.2]}, "highest_power_factor_over_relaxation_time_1e10_W_per_m_K2_s": {"300 K": 5.9, "600 K": 9.0, "900 K": 13}, "doping_at_that_power_factor_per_cm3": {"300 K": 3e+20, "600 K": 5e+20, "900 K": 9e+20}, "seebeck_coefficient_at_that_power_factor_microvolt_per_K": {"300 K": 179, "600 K": 182, "900 K": 170}, "gap_of_these_bands_eV": 2.57}, "ground_state": {"method": "r²SCAN", "program": "dft", "energy_above_hull_meV_per_atom": 5, "magnetic_order": "none"}, "notes_on_the_results": {"notes": ["The bands have a gap of 2.57 eV, against a gap of 2.57 eV without spin–orbit coupling.", "Within 0.3 eV of their top, the valence bands have maxima at the zone-boundary point k = (0.5, 0.5, −0.5) (one valley). Here k is in the reciprocal axes of the conventional cell. Valleys with a barrier of under 15 meV between them count as one. Where two bands cross, the interpolation can make the crossing look like a valley.", "The sums count the calculated bands' states within 1.2 eV of the band edges, with BoltzTraP2's limit on the Fermi function's argument (fd._FD_XMAX) set to 60. For the second set, our script finds the mean squared velocity at each energy in bins of 0.005 meV, on up to eight randomly shifted k-meshes.", "BoltzTraP2 interpolated the bands from 279 k-points that symmetry leaves distinct, and misses further points near the edges by about 1 meV. The crystal's lattice planes lie up to 9.2 Å apart, so each k-point near a band edge was put on a line of 12 across the zone, at right angles to those planes. As a check, the sums were repeated with lines of half as many, and with a Fourier series that is smoother from one line to the next, each time with other random shifts. That changes the given tables of Seebeck coefficients and conductivities by 3% or less, with a coefficient's size taken as at least 86 μV/K and at most 500.", "The values without an axis are for grains of all orientations side by side. In so low a symmetry the axes are the conductivity's principal ones, which are found anew at each doping and temperature. It can conduct under 5% as well along the third as it does at best, so the coefficient there is of little use."]}, "run_times": {"this_property": ["r²SCAN+SOC single point with band energies, 3 runs (24 atoms, 36 k-points): from 57 s (bands at 43 k-points) to 7.9 min (bands at 187 k-points) on 16 vCPUs, summing to 10 min.", "BoltzTraP2, band interpolation and Boltzmann transport, 3 runs (24 atoms, 36 bands): from 47 s to 49 s (both of those: 279 irreducible k-points) on 4 vCPUs (Intel Xeon), summing to 2.4 min.", "BoltzTraP2, band interpolation and search for valleys (24 atoms, 36 bands, 98 irreducible k-points): 3 s on 4 vCPUs (AMD EPYC).", "Together these used 3.0 vCPU-hours."]}}